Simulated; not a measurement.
{"formula": "C8H12Cu2O8P2", "space_group": "P2_1/c", "property": "surface energy and band edges", "of": {"face": "(0 1 0)", "termination": "H (out of H3O), with HO (out of H3O) at 0.98 Å, CuH at 1.90 Å, H at 2.25 Å, O at 2.49 Å, CH at 2.93 Å, C at 3.11 Å, O at 3.41 Å, 2 H (out of H3O) at 3.73 Å, CP at 3.85 Å, C at 4.02 Å, O at 4.15 Å, O at 4.24 Å, C at 4.38 Å, CP at 4.54 Å, H2O (out of H3O) at 4.71 Å and O at 4.98 Å beneath it as cut"}, "method": {"name": "r²SCAN+rVV10 on a slab", "program": "dft"}, "notes": ["The cut isn't flat, but goes round some atoms.", "The cut breaks 5.1 Cu–O (1.94 to 2.38 Å) bonds per nm², besides 7.7 H···O (1.65 to 1.77 Å) hydrogen bonds, for the two new faces together.", "The slab is bare and stoichiometric. A learned potential (PET-OMat) chose its cut and starting positions, from which r²SCAN+rVV10 relaxed it.", "The remaining notes are on the crystal's structure and ground state.", "r²SCAN binds monovalent Cu in oxides too weakly against divalent Cu and the metal, by about 0.1 eV for each Cu atom in our test against measurement. So it makes Cu₂O unstable against CuO and Cu, though the real one is stable.", "Without a U, the gap in r²SCAN+rVV10 of a compound with moments on an open d shell can be several times too narrow.", "r²SCAN+rVV10 can choose the wrong magnetic order, or give one to a crystal that really has none."], "caution": "Some of these results are doubtful; see the notes after them.", "structure": {"cell": {"a": 10.708, "b": 7.489, "c": 7.328, "beta": 93.03}, "sites": [["Cu", "4e", 0.0349, 0.1884, 0.0663], ["H", "4e", 0.1786, 0.0739, 0.3057], ["H", "4e", 0.1728, 0.5604, 0.6412], ["H", "4e", 0.3052, 0.0644, 0.8515], ["H", "4e", 0.3149, 0.6697, 0.3324], ["H", "4e", 0.3779, 0.2596, 0.5984], ["H", "4e", 0.4523, 0.6984, 0.6141], ["C", "4e", 0.3029, 0.5462, 0.2536], ["C", "4e", 0.4033, 0.5238, 0.1205], ["C", "4e", 0.4313, 0.1457, 0.5545], ["C", "4e", 0.4728, 0.6691, 0.0636], ["P", "4e", 0.1444, 0.5462, 0.1563], ["O", "4e", 0.0598, 0.506, 0.3146], ["O", "4e", 0.1193, 0.7281, 0.0645], ["O", "4e", 0.1318, 0.1046, 0.5138], ["O", "4e", 0.1884, 0.0663, 0.1718]], "relaxed_in": "r²SCAN+rVV10", "starting_structure": "a measured one from the Crystallography Open Database", "slab": {"atoms": 128, "thickness_A": 15.0, "surface_cell": {"a": 7.33, "b": 10.71, "gamma": 87.0}}}, "values": {"surface_energy_J_per_m2": null, "ionisation_energy_eV": null, "electron_affinity_eV": null}, "ground_state": {"method": "r²SCAN+rVV10", "program": "dft", "energy_above_hull_meV_per_atom": 118, "magnetic_order": "ferrimagnetic", "kind_of_order_is_decided_in_this_method": false}, "notes_on_the_results": {"notes": ["More than 3.5 Å below the face, neighbouring atoms move 0.7 Å against each other as the slab relaxes, so it may no longer be a piece of this crystal. So its figures are unreliable, and none is given as a value.", "The remaining notes are on the crystal's structure and ground state.", "The magnetic order is undecided, since the lowest states are too close to rank with confidence.", "The gap depends on the order: in r²SCAN+rVV10 and on the same k-points, another state, with opposed spins and no net moment, has a gap that is 0.07 eV wider."], "on_the_method": {"known_error": "None applies, since it gives no value."}}, "run_times": {"this_property": ["The learned potential PET-OMat, first guess at the structure, which DFT may not use (64 atoms): 26 s on 4 vCPUs (AMD EPYC).", "The learned potential PET-OMat, screening and relaxations of candidate slabs, 6 runs: from 8 s (at most 96 atoms) to 33 min (at most 200 atoms, 11 faces) on 16 vCPUs, summing to 50 min.", "r²SCAN+rVV10 relaxation in a fixed cell, 7 runs (spin-polarised, cell with vacuum): from 3.5 min (192 atoms, 4 k-points, 8 steps) to 26 min (256 atoms, 9 k-points, 14 steps) on 16 vCPUs (AMD EPYC), summing to 62 min.", "r²SCAN+rVV10 single point, 13 runs (spin-polarised): from 66 s (128 atoms, 6 k-points, cell with vacuum) to 8.4 min (256 atoms, 9 k-points, cell with vacuum) on 16 vCPUs (AMD EPYC), summing to 41 min.", "r²SCAN+rVV10 single point with band energies, 4 runs (spin-polarised): from 27 s (64 atoms, 12 k-points, bands at 1 k-point) to 26 min (256 atoms, 9 k-points, bands at 14 k-points, cell with vacuum) on 16 vCPUs, summing to 61 min.", "HSE06 single point with band energies (64 atoms, 12 k-points, bands at 2 k-points, spin-polarised): 1.9 min on 16 vCPUs (AMD EPYC).", "HSE06 single point (192 atoms, 4 k-points, spin-polarised, cell with vacuum): 2.9 h on 32 vCPUs (AMD EPYC).", "HSE06 single point, out of memory (192 atoms, 4 k-points, spin-polarised, cell with vacuum): 27 s on 16 vCPUs (AMD EPYC).", "HSE06 single point (128 atoms, 6 k-points, spin-polarised, cell with vacuum): 12 min on 16 vCPUs (AMD EPYC).", "Together these used 153 vCPU-hours.", "These runs were for 4 cuts of its faces together."]}}